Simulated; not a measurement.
{"formula": "Rb2CaCdAs2", "space_group": "P-4m2", "property": "refractive index and optical absorption", "method": {"name": "r²SCAN+rVV10 by independent particles, moved to HSE06's gap, without excitons, local fields, phonons or spin–orbit coupling", "program": "dft", "known_error": "In our tests on 54 crystals with direct gaps over 1.2 eV, it missed the refractive index measured below the gap by 3% on average, while Abbe numbers were about a quarter too high, and absorption near the edge was often only half the measured."}, "notes": ["The onsets share the error of HSE06's gap. In our tests on 150 semiconductors to which it gave 1 to 4 eV, HSE06 missed the measured gap by 0.3 eV on average, and was up to about 1 eV too narrow in ionic ones."], "caution": "Some of these results are doubtful; see the notes after them.", "structure": {"cell": {"a": 4.782, "c": 8.101}, "sites": [["Rb", "2g", 0, 0.5, 0.3605], ["Ca", "1a", 0, 0, 0], ["Cd", "1b", 0.5, 0.5, 0], ["As", "2g", 0, 0.5, 0.8036]], "relaxed_in": "r²SCAN+rVV10", "starting_structure": "a calculated one from the Open Quantum Materials Database"}, "values": {"refractive_index_at_long_wavelengths": 2.67, "electronic_permittivity": 7.12, "refractive_index_at_589_nm": 3.08, "refractive_index_at_589_nm_by_polarisation": {"across c": 3.11, "along c": 3.03}, "birefringence_at_long_wavelengths": 0.098, "birefringence_at_589_nm": 0.083, "abbe_number": null, "onset_of_direct_absorption_at_1_per_μm_eV": 1.41, "onset_above_band_gap_eV": 0.12, "onset_of_direct_absorption_at_10_per_μm_eV": 2.41, "direct_absorption_at_589_nm_per_μm": 6.7, "efficiency_of_an_ideal_solar_cell_0.5_μm_thick_by_direct_absorption_percent": 29.0}, "ground_state": {"method": "r²SCAN+rVV10", "program": "dft", "energy_above_hull_meV_per_atom": 0, "magnetic_order": "none"}, "notes_on_the_results": {"notes": ["Every transition is moved up by 0.29 eV, which makes the least direct gap 1.36 eV, as in HSE06. The band gap in HSE06 is 1.29 eV, and without phonons nothing is absorbed between the two.", "The transition across r²SCAN+rVV10's least direct gap, at Γ, is allowed: its Kane energy 2|p|²/m is 4.30 eV, as a mean over polarisations (6.4 across c and 0.00 along c). That is summed over the 2 transitions within about 0.03 eV of the lowest.", "Some polarisation reaches 1 per μm at 1.39 eV, and at 1.68 eV all of them do, a spread of 0.29 eV. By axis, it is first reached at 1.39 eV across c and 1.68 eV along c.", "Up to 8 eV, the mean ε₂, smoothed by 0.1 eV, has peaks of 12 at 4.3 eV and 3.5 at 6.7 eV.", "Light of 589 nm lies above the direct gap, so the index there is the real part of a complex one, which we haven't tested and which can change fast with the wavelength. The mean index rises by 0.3493 from 656 to 486 nm, for an Abbe number of 6.0, which doesn't count, since the crystal absorbs at or near those wavelengths.", "Sunlight (AM1.5G) offers 36.0 mA/cm² above the band gap of 1.29 eV, of which a film 500 nm thick on a mirror, with no reflection at its front, absorbs 31.7 by direct transitions. With only the radiative loss of a perfect absorber with that gap, a film's efficiency would be 29.0%.", "Spin–orbit coupling, which is left out, narrows the band gap by 0.08 eV, and may move the onsets by as much.", "The remaining notes are on the crystal's structure and ground state.", "At its size, the gap in r²SCAN+rVV10 is typically 20 to 40% too narrow, by our tests, and can be under half the real one."]}, "run_times": {"this_property": ["HSE06 single point with band energies (6 atoms, 108 k-points, bands at 2 k-points): 23 s on 16 vCPUs (Intel Xeon).", "r²SCAN+rVV10 single point with independent-particle optics (6 atoms, 96 k-points, 48-point k-mesh for the optics, 77 bands, k·p interpolation between the k-points): 55 s on 4 vCPUs (Intel Xeon).", "r²SCAN+rVV10 single point with independent-particle optics (6 atoms, 96 k-points, 1 k-point for the optics, 16 empty bands): 17 s on 4 vCPUs (Intel Xeon).", "Together these used 11 vCPU-minutes."]}}